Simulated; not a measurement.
{"formula": "CuScZrS4", "space_group": "Imma", "property": "lattice thermal conductivity", "of": {"temperature_K": 300}, "method": {"name": "the phonons' Boltzmann equation with three-phonon, four-phonon and isotope scattering but none by electrons, and wave-like tunnelling between branches, on forces from r²SCAN", "program": "The DFT code, phono3py 4.13 and FourPhonon 1.3, with our own scripts for the force constants", "known_error": "In our test of r²SCAN near 300 K on 44 crystals that are bonded in three dimensions, it lay typically 13% above single crystals' measured values and 50% above polycrystals', and one in ten was off by a factor of 2. None of those was a metal or a magnet, or held hydrogen."}, "notes": ["The crystal is taken as perfectly ordered, and any mixing of its elements on one kind of site, as in a solid solution, would usually lower the conductivity, and greatly if their masses differ widely.", "The conductivity is a mean over directions, for the perfect lattice as it is at 0 K, whether or not that survives to this temperature.", "The force constants were fitted to the forces in 100 randomly displaced supercells, without the long-range forces of Born charges, which need a gap.", "In r²SCAN the crystal has no gap, or one of under 0.1 eV. Heat that electrons carry, which is most of a good metal's, is left out, and so is their scattering of phonons. In our test, InAs, InSb and black phosphorus, whose calculated gaps are under 0.1 eV, came within 13% of their measured conductivities. Cu, TiC and θ-TaN came within 15% of the lattice's part in published calculations that have that scattering, but W was 4 times as high. Al was about 2 to 3.5 times as high as published even without it. TiN, HfN, TaC and NbC, which were checked for their high values, were 4 to 9 times as high as published lattice parts.", "The strongest bonds set the cubic forces' share, which says little of a loosely held atom.", "The carriers' medians are weighted by the heat that each mode carries, and that of the free path needn't be the product of the other two. These medians follow whichever modes still carry the heat, so more scattering can raise them.", "Branches are counted from the lowest at each wavevector.", "The phonons' mesh has 630 wavevectors, and a listed mode's share of the heat is that of all its equivalent wavevectors together. The modes nearest Γ also stand for the longer waves that the mesh misses, so their shares, and those of the lowest frequencies, depend on the mesh.", "Tunnelling between branches is in the conductivity, and is left out of the shares of the heat and of the medians.", "An element's sites are numbered in the order in which the structure lists them.", "The heat capacity and the diffusivity too are the vibrations' alone.", "The supercells' electrons are smeared by 0.2 eV, which weakens any anomaly that comes from the Fermi surface.", "Wavevectors q are in the reciprocal axes of the conventional cell.", "The remaining notes are on the crystal's structure and ground state.", "r²SCAN puts Cu's and Ag's filled d levels too high, so such a compound's gap is typically 0.6 to 1.1 eV too narrow, and can close."], "structure": {"cell": {"a": 7.38, "b": 7.361, "c": 10.428}, "sites": [["Cu", "4e", 0, 0.25, 0.6207], ["Sc", "4a", 0, 0, 0], ["Zr", "4c", 0.25, 0.25, 0.25], ["S", "8h", 0, 0.0054, 0.2487], ["S", "8i", 0.2435, 0.25, 0.0048]], "relaxed_in": "r²SCAN", "starting_structure": "a calculated one from the Alexandria database"}, "values": {"conductivity_W_per_m_K": 5.2, "conductivity_by_axis_W_per_m_K": {"a": 5.6, "b": 5.2, "c": 4.8}, "isotopically_pure_conductivity_W_per_m_K": 5.2, "conductivity_in_100_nm_grains_W_per_m_K": 2.7, "conductivity_by_axis_within_one_100_nm_grain_W_per_m_K": {"a": 2.9, "b": 2.7, "c": 2.4}, "frequency_below_which_heat_is_carried_in_100_nm_grains_cm-1": {"50%": 58, "90%": 158}, "percent_of_heat_by_the_lowest_three_branches_in_100_nm_grains": 75, "lattice_thermal_diffusivity_mm2_per_s": 2.8, "isochoric_heat_capacity_MJ_per_m3_K": 1.85, "heat_carriers": {"median_free_path_nm": 110, "median_speed_km_per_s": 2.9, "median_lifetime_ps": 28, "percent_of_heat_capacity_that_carries_half_the_heat": 0.34}, "frequency_below_which_heat_is_carried_cm-1": {"50%": 42, "90%": 100}, "percent_of_heat_by_frequency_cm-1": {"0 to 20": 7, "20 to 40": 40, "40 to 60": 28, "60 to 80": 12, "80 to 100": 3, "100 to 120": 1, "120 to 140": 2, "140 to 160": 2, "over 160": 5}, "percent_of_heat_by_branch": {"1": 29, "2": 37, "3": 21, "4": 1, "5": 1, "6": 0, "7 to 42": 10}, "modes_that_carry_the_most_heat": [{"branch": 2, "at": "q = (0, 1/9, 0)", "equivalent_wavevectors": 2, "frequency_cm-1": 17, "speed_km_per_s": 3.4, "lifetime_ps": 240, "percent_of_heat": 3.6}, {"branch": 3, "at": "q = (1/7, 0, 0)", "equivalent_wavevectors": 2, "frequency_cm-1": 39, "speed_km_per_s": 5.9, "lifetime_ps": 52, "percent_of_heat": 3.5}, {"branch": 2, "at": "q = (1/7, 0, 0)", "equivalent_wavevectors": 2, "frequency_cm-1": 22, "speed_km_per_s": 3.3, "lifetime_ps": 160, "percent_of_heat": 3.3}, {"branch": 2, "at": "q = (0, 0, 1/5)", "equivalent_wavevectors": 2, "frequency_cm-1": 21, "speed_km_per_s": 3.2, "lifetime_ps": 160, "percent_of_heat": 3.0}, {"branch": 2, "at": "q = (1/7, 1/9, 0)", "equivalent_wavevectors": 4, "frequency_cm-1": 27, "speed_km_per_s": 3.1, "lifetime_ps": 89, "percent_of_heat": 2.6}, {"branch": 2, "at": "q = (1/7, 1/9, 1/5)", "equivalent_wavevectors": 8, "frequency_cm-1": 34, "speed_km_per_s": 3.1, "lifetime_ps": 49, "percent_of_heat": 2.6}, {"branch": 3, "at": "q = (1/7, 1/9, 0)", "equivalent_wavevectors": 4, "frequency_cm-1": 46, "speed_km_per_s": 5.5, "lifetime_ps": 28, "percent_of_heat": 2.6}, {"branch": 3, "at": "q = (0, 1/9, 0)", "equivalent_wavevectors": 2, "frequency_cm-1": 29, "speed_km_per_s": 5.7, "lifetime_ps": 60, "percent_of_heat": 2.5}], "heat_capacity_weighted_anharmonic_linewidth_percent_of_frequency": 2.5, "cubic_forces_at_classical_thermal_displacements_percent_of_harmonic": 20, "four_phonon_percent_of_heat_carrying_phonons_scattering": 7, "tunnelling_percent_of_conductivity": 5}, "ground_state": {"method": "r²SCAN", "program": "dft", "energy_above_hull_meV_per_atom": 0, "magnetic_order": "none"}, "notes_on_the_results": {"notes": ["The conductivity would be 7% higher without four-phonon scattering, and unchanged in the relaxation-time approximation.", "Our own correction for the longest sound waves, which phono3py's mesh samples poorly, gives 18% of the conductivity.", "The grains' walls are taken to scatter every phonon. The conductivity in grains includes 0.24 W/(m K) of tunnelling, which was calculated again with the walls' scattering added to the modes' widths. The values by axis within one grain include tunnelling.", "Tunnelling isn't calculated again for the mean values without four-phonon scattering and with one isotope of each element, but is held at 0.24 W/(m K).", "By the fitted force constants, the lowest optical mode at Γ is 78 cm⁻¹, with 72% of its kinetic energy on Zr and 19% on S (13% on S1); and the lowest mode of the waves that double the cell, at q = (0, 1/2, 1/2), is 55 cm⁻¹, moving the atoms mostly along a, with 54% of its kinetic energy on Zr, 29% on S (20% on S1) and 12% on Cu. A mode can be low because its atoms are heavy, so these shares needn't show which atom is held most loosely.", "A separate calculation of its harmonic spectrum, by frozen waves, found no imaginary mode at its own wavevectors."]}, "run_times": {"this_property": ["Drawing of randomly displaced supercells: 1 s on 4 vCPUs (Intel Xeon).", "r²SCAN single point, 104 runs: from 9 s (42 atoms, 24 k-points) to 73 s (70 atoms, 36 k-points) on 16 vCPUs (AMD EPYC), summing to 61 min.", "phono3py and FourPhonon, phonon Boltzmann transport with three-phonon scattering and randomly sampled four-phonon processes, after a fit of force constants to given forces (14 atoms, 630 three-phonon q-points): 4.7 min on 16 vCPUs (AMD EPYC).", "Together these used 18 vCPU-hours."]}}